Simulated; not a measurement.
{"formula": "Pb2ZnO2Br2", "space_group": "C2/m", "property": "band gap", "method": {"name": "HSE06, without phonons or spin–orbit coupling, but for the values that name the coupling", "program": "dft", "known_error": "In our tests on ten halides of Tl or Pb, HSE06 without spin–orbit coupling missed the measured gap by 0.3 eV on average, either way."}, "notes": ["HSE06's band edges were sought on its k-mesh, at points where the ground state's bands lie at or near their edges, and where its own levels pointed to a narrower gap. So a place that symmetry doesn't fix is usually taken from those bands, and is only rough.", "The change that spin–orbit coupling makes to the gap is from HSE06 made self-consistent with it.", "In our tests on five halides of Tl or Pb, HSE06's gap with the coupling was 0.4 to 1.0 eV narrower than the measured one.", "Coordinates of k are in the reciprocal axes of the conventional cell."], "structure": {"cell": {"a": 11.595, "b": 3.871, "c": 7.792, "beta": 121.82}, "sites": [["Pb", "4i", 0.19, 0, 0.7668], ["Zn", "2a", 0, 0, 0], ["O", "4i", 0.1799, 0, 0.0595], ["Br", "4i", 0.4344, 0, 0.6947]], "relaxed_in": "r²SCAN+rVV10", "starting_structure": "a calculated one from the Alexandria database"}, "values": {"band_gap_eV": 3.2, "gap_type": "indirect", "valence_top_at": "zone-boundary point k = (1, 0, 0)", "conduction_bottom_at": "near k = (1.03, 0, −0.35)", "least_direct_gap_eV": 3.37, "least_direct_gap_at": "near k = (1.05, 0, −0.23)", "band_gap_with_spin_orbit_eV": 2.97, "least_direct_gap_with_spin_orbit_eV": 3.12}, "ground_state": {"method": "r²SCAN+rVV10", "program": "dft", "energy_above_hull_meV_per_atom": 17, "band_gap_eV": 2.65, "band_gap_with_spin_orbit_eV": 2.43, "magnetic_order": "none"}, "run_times": {"this_property": ["HSE06 single point with band energies, 2 runs (7 atoms): 14 s (30 k-points, bands at 4 k-points) and 21 s (72 k-points, bands at 6 k-points) on 16 vCPUs (Intel Xeon).", "HSE06+SOC single point with band energies (7 atoms, 30 k-points, bands at 4 k-points): 36 s on 16 vCPUs (Intel Xeon).", "Together these used 19 vCPU-minutes."]}}